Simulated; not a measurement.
{"formula": "NdFeO3", "space_group": "Pnma", "property": "surface energy and band edges", "of": {"face": "(0 0 1)", "termination": "2 O, with O at 0.65 Å beneath it as cut"}, "method": {"name": "r²SCAN+U (U = 2.5 eV on Fe) on a slab, with HSE06 for the band edges that are marked so", "program": "our DFT code", "known_error": "Magnets with a gap are untested, and on ten faces of other crystals ionisation energies were on average 0.8 eV too low in r²SCAN and 0.4 eV off in HSE06, and up to 1.7 and 1.1 too low. No slab in those tests had a U."}, "notes": ["The slab was started in the crystal's magnetic order, and no other was tried at the face.", "The moments are sizes, for each element's outermost atoms, however deep those lie. Each is within a sphere whose radius is about 0.4 of its atom's shortest bond, so a change in that bond at the face changes the value by that alone.", "The cut breaks 13.7 Nd–O (2.36 to 2.59 Å) and 9.1 Fe–O (2.01 Å) bonds per nm², for the two new faces together.", "With a U, the d or f electrons at a face may have several states, and no other was sought.", "The band edges leave out the 4f levels of Nd, which may really lie in the gap and set the ionisation energy or the affinity.", "The slab is bare and stoichiometric. A learned potential (PET-OMat) chose its cut and starting positions, from which r²SCAN+U relaxed it, with its middle held. A reconstruction may have been missed.", "The remaining notes are on the crystal's structure and ground state.", "Nd is calculated as trivalent, with its 4f electrons held in the core, so their moment and levels are left out. Its PAW file is pslibrary's, regenerated with an added f projector that was set by agreement with VASP.", "In our tests on oxides, the gap in r²SCAN with a U missed measured ones by 0.5 eV on average, and was about as often too wide as too narrow.", "r²SCAN+U can choose the wrong magnetic order, or give one to a crystal that really has none."], "values": {"surface_energy_J_per_m2": 1.43, "ionisation_energy_eV": 5.85, "electron_affinity_eV": 3.17, "ionisation_energy_hse06_eV": 6.46, "electron_affinity_hse06_eV": 2.82, "gap_at_face_eV": 2.69, "tensile_surface_stress_averaged_over_directions_N_per_m": 1.8, "outer_atoms_move_out_from_slab_middle_A": {"O": -0.24}, "moment_within_spheres_of_topmost_atoms_μB": {"Fe": 3.78}, "their_moment_within_spheres_in_the_crystal_μB": {"Fe": 3.93}}, "structure": {"cell": {"a": 5.62, "b": 7.786, "c": 5.458}, "sites": [["Nd", "4c", 0.0526, 0.25, 0.4872], ["Fe", "4a", 0, 0, 0], ["O", "4c", 0.4758, 0.25, 0.5879], ["O", "8d", 0.2065, 0.5468, 0.7064]], "relaxed_in": "r²SCAN+U (U = 2.5 eV on Fe)", "starting_structure": "a measured one from the Crystallography Open Database", "slab": {"atoms": 60, "thickness_A": 16.4, "surface_cell": {"a": 5.62, "b": 7.79, "gamma": 90.0}}}, "ground_state": {"method": "r²SCAN+U", "program": "our DFT code", "energy_above_hull_meV_per_atom": 0, "magnetic_order_without_4f_moments": "antiferromagnetic"}, "run_times": {"this_property": ["The learned potential PET-OMat, first guess at the structure, which DFT may not use (20 atoms): 9 s on 4 vCPUs (Intel Xeon).", "The learned potential PET-OMat, screening and relaxations of candidate slabs, 4 runs (at most 96 atoms): from 85 s (1 face) to 4.7 min (12 faces) on 16 vCPUs (AMD EPYC), summing to 9.1 min.", "Our DFT code, r²SCAN+U relaxation in a fixed cell, 2 runs (40 atoms, 9 k-points, spin-polarised, cell with vacuum, 6 steps): 46 s to 1.7 min each on 16 vCPUs.", "Our DFT code, r²SCAN+U single point, 4 runs (spin-polarised): from 13 s (20 atoms, 60 k-points) to 1.9 min (40 atoms, 12 k-points, cell with vacuum) on 4 vCPUs (AMD EPYC), summing to 4.6 min.", "Our DFT code, r²SCAN+U relaxation in a fixed cell, 4 runs (spin-polarised, cell with vacuum): from 65 s (60 atoms, 9 k-points, 5 steps) to 10 min (120 atoms, 12 k-points, 7 steps) on 16 vCPUs (AMD EPYC), summing to 20 min.", "Our DFT code, r²SCAN+U single point, 14 runs (spin-polarised): from 10 s (20 atoms, 4×4×4 k-mesh) to 34 min (60 atoms, 100 k-points, cell with vacuum) on 16 vCPUs, summing to 68 min.", "Our DFT code, r²SCAN+U single point with band energies, 3 runs (spin-polarised, cell with vacuum): from 2.4 min (60 atoms, 12 k-points, bands at 22 k-points) to 9.7 min (120 atoms, 15 k-points, bands at 22 k-points) on 16 vCPUs (AMD EPYC), summing to 15 min.", "Our DFT code, r²SCAN+U single point with band energies (20 atoms, 36 k-points, bands at 1 k-point, spin-polarised): 17 s on 4 vCPUs (AMD EPYC).", "Our DFT code, HSE06 single point with band energies (20 atoms, 36 k-points, bands at 4 k-points, spin-polarised): 4.9 min on 16 vCPUs (AMD EPYC).", "Our DFT code, HSE06 single point, 2 runs (40 atoms, 6 k-points, spin-polarised, cell with vacuum): 25 to 28 min each on 16 vCPUs (AMD EPYC).", "Our DFT code, HSE06 single point (80 atoms, 6 k-points, spin-polarised, cell with vacuum): 2.0 h on 32 vCPUs (AMD EPYC).", "Our DFT code, HSE06 single point, with its SCF unconverged (80 atoms, 6 k-points, spin-polarised, cell with vacuum): 16 min on 32 vCPUs (AMD EPYC).", "Together these used 117 vCPU-hours.", "These runs were for 4 cuts of its faces together."]}}